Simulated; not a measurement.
{"formula": "SrP3", "space_group": "C2/m", "property": "point defect", "of": {"defect": "O on P's site", "site": ["P", "8j", 0.1513, 0.2476, 0.987]}, "method": {"name": "HSE06 supercell at one k-point, with the atoms held where r²SCAN left them after a search in PBEsol, and corrected for its size", "program": "VASP 6.6.1, with our DFT code for the band gap and the permittivities, and pydefect 0.10.1 for the correction"}, "notes": ["Only the nearest neighbours are listed, so longer bonds may be left out."], "caution": "Some of these results are doubtful; see the notes after them.", "values": {"host_band_gap_eV": 0.97, "stable_charges": [1, 0, -1], "transition_levels": [{"charges": "+1/0", "above_valence_band_eV": 0.13, "below_conduction_band_eV": 0.83}, {"charges": "0/-1", "above_valence_band_eV": 0.31, "below_conduction_band_eV": 0.65}]}, "structure": {"cell": {"a": 11.533, "b": 7.442, "c": 8.612, "beta": 103.82}, "sites": [["Sr", "4i", 0.0423, 0, 0.2401], ["Sr", "4i", 0.2933, 0, 0.7234], ["P", "4i", 0.3275, 0, 0.3396], ["P", "4i", 0.4154, 0, 0.1338], ["P", "8j", 0.0976, 0.263, 0.5235], ["P", "8j", 0.1513, 0.2476, 0.987]], "relaxed_in": "r²SCAN", "starting_structure": "a calculated one from the Materials Project"}, "ground_state": {"method": "r²SCAN", "program": "our DFT code", "energy_above_hull_meV_per_atom": 0, "magnetic_order": "none"}, "notes_on_the_results": {"notes": ["Charges from +1 to −1 were calculated, in a supercell of 48 atoms whose images lie 9.9 Å apart. There, at one mean-value k-point, away from Γ, VASP relaxed 14 defect structures with PBEsol, and then, with r²SCAN, the best at each charge that the defect held. A relaxation stops, often at its first step in the second functional, once it is predicted to gain under 4 meV more in the first or 8 meV in the second, and that gain is counted. One that runs out of steps may have up to 50 meV left. The size correction (after Kumagai and Oba) uses a static permittivity of 12.3 to 17.6 by axis. Of three sites it is on the one that is lowest at a charge of +1, by 0.96 and 1.38 eV in PBEsol. Its other charges were started only there, and on another site its levels may differ. Of the four sites that P has, only three were calculated.", "VASP then ran HSE06 on three of the defect's structures and on the perfect cell, with the atoms held. Those are the states that were stable in r²SCAN or might become so, and the hybrid hasn't tested any other charge. The valence-band top is the perfect cell's highest level, moved by r²SCAN's step from its k-point to the true top, and the gap of 1.0 eV is HSE06's by our DFT code.", "As the Fermi level rises through the gap, the defect's charge goes from +1 to 0, then −1. (+1/0) lies 0.13 eV above the valence-band top and 0.83 eV below the conduction-band bottom. (0/−1) lies 0.31 eV above the valence-band top and 0.65 eV below the conduction-band bottom.", "Counting from the valence-band top, the study from r²SCAN's energies, in the same gap, has (+1/−1) at 0.19 eV.", "At a charge of +1, it has 2 P at 1.71 to 1.81 Å, where P had 2 P at 2.20 to 2.23 Å, and lies 0.6 Å off the site. At a charge of 0, with one unpaired electron and 49% of the atoms' spin on two P, it has 1 P at 1.67 Å, where P had 2 P at 2.20 to 2.23 Å (of which 1 P is now 3.33 Å away), and lies 1.0 Å off the site, and one P atom has moved 1.0 Å towards the defect's site. At a charge of −1, it has 1 P at 1.68 Å, where P had 2 P at 2.20 to 2.23 Å (of which 1 P is now 3.31 Å away), and lies 1.0 Å off the site, and one P atom has moved 1.0 Å towards the defect's site.", "The charge 0 is stable by only 0.09 eV, which is within this method's error, so it may not be stable at all.", "The remaining notes are on the crystal's structure and ground state.", "At its size, the gap in r²SCAN is typically 20 to 40% too narrow, by our tests, and can be under half the real one."], "on_the_method": {"known_error": "Twenty donors' levels were 0.13 eV from measured ones on average, but the eight deeper than 0.1 eV were 0.3 off and the worst 1.2."}}, "run_times": {"this_property": ["Our DFT code, r²SCAN single point (16 atoms, 30 k-points): 11 s on 4 vCPUs (AMD EPYC).", "Our DFT code, HSE06 single point with band energies (16 atoms, 48 k-points, bands at 3 k-points): 2.3 min on 16 vCPUs (Intel Xeon).", "Our DFT code, r²SCAN single point with band energies (16 atoms, 75 k-points, bands at 4 k-points): 8 s on 4 vCPUs (AMD EPYC).", "Our DFT code, r²SCAN DFPT Γ-point phonons, permittivity and Born charges with their ground state (16 atoms, 128 k-points, further k-points of its own for the field's response): 3.6 min on 16 vCPUs (AMD EPYC).", "pydefect, finite-size charge corrections, 15 runs: 2 to 3 s each on 4 vCPUs (AMD EPYC), summing to 32 s.", "Its runs, timed or not, include those on the perfect crystal, and the semilocal search for the defect's structures."]}}